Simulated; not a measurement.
{"formula": "Y6Se2S3", "space_group": "R-3m", "property": "Bader charges", "method": {"name": "r²SCAN, with Bader's analysis of the density", "program": "our DFT code", "known_error": "In our tests on over 100 crystals, our DFT code's and VASP's mean charges of an element differed by 0.01 e in the median, and by about 0.3 e at most, in perchlorates, where our DFT code's match a calculation with all the electrons."}, "notes": ["Sites are numbered by element in the order of the structure's list, and are given only where an element's atoms differ by 0.05 e or more.", "A Bader charge is not an oxidation state: in a salt it's usually smaller, and in an alloy it also counts how the atoms share the space.", "Our own script averages the atoms' charges, and gives any maximum of the density on a bond between two like atoms of a non-metal or metalloid to those atoms.", "Electrons between the atoms, as in an electride, count as an atom's unless the density has a maximum there.", "The remaining notes are on the crystal's structure and ground state.", "r²SCAN can give a metal moments that are too large, or that the real one lacks, and can choose the wrong order."], "caution": "The crystal's structure or ground state is in some doubt; see the notes after the results.", "values": {"mean_charges_e": {"Y": 1.4, "Se": -1.59, "S": -1.74}, "charges_of_unlike_sites_e": {"Y1": 1.72, "Y2": 0.76, "Y3": 1.72, "S1": -1.71, "S2": -1.76}, "mean_basin_volumes_Å3": {"Y": 19.4, "Se": 30.9, "S": 27.0}}, "structure": {"cell": {"a": 3.916, "c": 58.551}, "sites": [["Y", "6c", 0, 0, 0.0812], ["Y", "6c", 0, 0, 0.1906], ["Y", "6c", 0, 0, 0.3609], ["Se", "6c", 0, 0, 0.4447], ["S", "3a", 0, 0, 0], ["S", "6c", 0, 0, 0.2788]], "relaxed_in": "r²SCAN", "starting_structure": "a calculated one from the Alexandria database"}, "ground_state": {"method": "r²SCAN", "program": "our DFT code", "energy_above_hull_meV_per_atom": 11, "magnetic_order": "ferromagnetic", "kind_of_order_is_decided_in_this_method": false}, "notes_on_the_results": {"notes": ["The remaining notes are on the crystal's structure and ground state.", "The magnetic order is undecided, since the lowest states are too close to rank with confidence."]}, "run_times": {"this_property": ["Our DFT code, r²SCAN single point with Bader charges, 2 runs (11 atoms, 784 k-points, spin-polarised): 40 to 69 s each on 16 vCPUs (AMD EPYC)."]}}